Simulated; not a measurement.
{"formula": "Rb2SrPbF6", "space_group": "Fm-3m", "property": "Bader charges", "method": {"name": "r²SCAN, with Bader's analysis of the density", "program": "our DFT code", "known_error": "In our tests on over 100 crystals, our DFT code's and VASP's mean charges of an element differed by 0.01 e in the median, and by about 0.3 e at most, in perchlorates, where our DFT code's match a calculation with all the electrons."}, "notes": ["A Bader charge is not an oxidation state: in a salt it's usually smaller, and in an alloy it also counts how the atoms share the space.", "Our own script averages the atoms' charges, and gives any maximum of the density on a bond between two like atoms of a non-metal or metalloid to those atoms.", "The values leave out spin–orbit coupling.", "The remaining notes are on the crystal's structure and ground state.", "Without spin–orbit coupling, the gap in r²SCAN of a halide of Tl or Pb is typically about 10% too narrow.", "With spin–orbit coupling a gap in r²SCAN is usually too narrow, so it needn't be nearer the real one than the gap without."], "structure": {"cell": {"a": 9.526}, "sites": [["Rb", "8c", 0.25, 0.25, 0.25], ["Sr", "4a", 0, 0, 0], ["Pb", "4b", 0.5, 0.5, 0.5], ["F", "24e", 0.2477, 0, 0]], "relaxed_in": "r²SCAN", "starting_structure": "a calculated one from the Alexandria database"}, "values": {"mean_charges_e": {"Rb": 0.92, "Sr": 1.69, "Pb": 1.58, "F": -0.85}, "mean_basin_volumes_Å3": {"Rb": 30.5, "Sr": 16.4, "Pb": 21.0, "F": 19.5}}, "ground_state": {"method": "r²SCAN", "program": "our DFT code", "energy_above_hull_meV_per_atom": 79, "magnetic_order": "none"}, "run_times": {"this_property": ["Our DFT code, r²SCAN single point with Bader charges (10 atoms, 6×6×6 k-mesh): 12 s on 4 vCPUs (Intel Xeon)."]}}